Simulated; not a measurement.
{"formula": "CaSnO3", "space_group": "Pnma", "property": "the elastic constants, and the bulk, shear and Young's moduli, in HSE06", "method": {"name": "small strains in HSE06, starting from the crystal as relaxed in HSE06", "program": "dft", "run_in": "HSE06", "as_run": ["The DFT code strained the relaxed crystal in HSE06. Its stresses are corrected for a coarse k-mesh by runs of r²SCAN."], "in_general": "The crystal is relaxed in HSE06, with D3 dispersion if its ground state is in HSE06+D3 or has layers, chains or molecules, and strained slightly along each independent direction, in its magnetic order. Each cell's atoms are relaxed on a coarse k-mesh, and r²SCAN's change of stress on a fine one corrects for that, except in magnetic, correlated or nearly gapless insulators. The moduli are Hill's means at 0 K. The DFT code relaxes the crystal and each strained cell's atoms, and gives the stresses. Our own scripts combine them and fit the constants."}, "notes": ["The DFT code strained the relaxed crystal in HSE06. Its stresses are corrected for a coarse k-mesh by runs of r²SCAN."], "structure": {"cell": {"a": 5.674, "b": 7.89, "c": 5.51}, "sites": [["Ca", "4c", 0.052, 0.25, 0.4862], ["Sn", "4a", 0, 0, 0], ["O", "4c", 0.4617, 0.25, 0.6023], ["O", "8d", 0.202, 0.5538, 0.6988]], "relaxed_in": "HSE06", "starting_structure": "a measured one from the Crystallography Open Database"}, "values": {"bulk_modulus_in_HSE06_in_GPa": 167, "shear_modulus_in_HSE06_in_GPa": 90, "Young's_modulus_in_HSE06_in_GPa": 230}, "notes_on_the_results": {"notes": ["Elastic constants in GPa (atoms relaxed under strains of about 1%, x along a and y in the plane of a and b): C₁₁ = 306, C₁₂ = 103, C₁₃ = 119, C₂₂ = 286, C₂₃ = 101, C₃₃ = 271, C₄₄ = 82.5, C₅₅ = 91.0, C₆₆ = 100.", "A polycrystal, by Hill's mean: bulk modulus 167 GPa, shear modulus 90.3 GPa, Young's modulus 230 GPa, Poisson's ratio 0.27.", "Held at HSE06's lattice and not its own, and with its atoms relaxed, r²SCAN gives a bulk modulus of 168 GPa and a shear modulus of 89.4 GPa."]}, "run_times": {"this_calculation": ["r²SCAN relaxation in a fixed cell for the elastic constants, 7 runs (20 atoms, 72 k-points): from 8 s (3 steps) to 29 s (4 steps) on 16 vCPUs, summing to 87 s.", "HSE06 relaxation in a fixed cell for the elastic constants, 6 runs (20 atoms, 18 k-points): from 10 s (2 steps) to 16 s (3 steps) on 16 vCPUs (AMD EPYC), summing to 76 s.", "r²SCAN single point for the elastic constants, 12 runs (20 atoms): from 8 s (18 k-points) to 26 s (72 k-points) on 4 vCPUs, summing to 3.3 min.", "Together these used 57 vCPU-minutes."]}}